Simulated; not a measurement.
{"formula": "FrPN2", "space_group": "C2/c", "property": "spin–orbit splittings at the band edges", "method": {"name": "r²SCAN with spin–orbit coupling", "program": "dft", "known_error": "In our tests on 11 semiconductors with no atom heavier than tellurium, r²SCAN's split-off energies were typically 5% under the measured ones (in Carrier and Wei, arXiv:cond-mat/0403409), while its gaps are usually too narrow, and its spin splittings have had only one test against measurement (Sakano et al., arXiv:1205.3005)."}, "notes": ["The bands, and so the gap, were made self-consistent with spin–orbit coupling, with no atom moved.", "The crystal has an inversion, which with time reversal keeps every level twofold, so no band's spins are split.", "Coordinates of k are in the reciprocal axes of the conventional cell.", "The remaining notes are on the crystal's structure and ground state.", "Nearly all the compounds of Fr from which the hull is built are copies of like elements' compounds, so a missing competing phase is likelier than usual.", "The gap in r²SCAN is typically 20 to 30% too narrow, by our tests."], "values": {"r²SCAN_gap_without_the_coupling_eV": 3.4, "r²SCAN_gap_with_the_coupling_eV": 3.41, "valence_top_at": "near k = (0, 0.59, 0)", "conduction_bottom_at": "Γ", "valence_spin_splitting_meV": 0, "valence_spin_splitting_coefficient_α_eV_Å": 0, "conduction_spin_splitting_meV": 0, "conduction_spin_splitting_coefficient_α_eV_Å": 0}, "structure": {"cell": {"a": 6.76, "b": 11.426, "c": 4.549, "beta": 108.72}, "sites": [["Fr", "4e", 0, 0.1557, 0.25], ["P", "4e", 0, 0.5009, 0.25], ["N", "8f", 0.1357, 0.4255, 0.0661]], "relaxed_in": "r²SCAN", "starting_structure": "a guess, made by putting other elements into another crystal's structure, with its cell estimated from like compounds, by learned potentials and a fit to DFT's volumes"}, "ground_state": {"method": "r²SCAN", "program": "dft", "energy_above_hull_meV_per_atom": 0, "magnetic_order": "none"}, "notes_on_the_results": {"notes": ["Without the coupling, neither edge is a threefold level that lies clear of the other bands, so no split-off energy is given."]}, "run_times": {"this_property": ["r²SCAN+SOC single point with band energies (8 atoms, 60 k-points, with a search for the band edges over many further k-points): 1.8 min on 16 vCPUs (Intel Xeon)."]}}